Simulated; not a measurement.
{"formula": "Ba4PdBi", "space_group": "C2/c", "property": "Bader charges", "method": {"name": "r²SCAN, with Bader's analysis of the density", "program": "our DFT code", "known_error": "In our tests on over 100 crystals, our DFT code's and VASP's mean charges of an element differed by 0.01 e in the median, and by about 0.3 e at most, in perchlorates, where our DFT code's match a calculation with all the electrons."}, "notes": ["Sites are numbered by element in the order of the structure's list, and are given only where an element's atoms differ by 0.05 e or more.", "A Bader charge is not an oxidation state: in a salt it's usually smaller, and in an alloy it also counts how the atoms share the space.", "Our own script averages the atoms' charges, and gives any maximum of the density on a bond between two like atoms of a non-metal or metalloid to those atoms.", "The values leave out spin–orbit coupling."], "caution": "Some of these results are doubtful; see the notes after them.", "values": {"mean_charges_e": null}, "structure": {"cell": {"a": 10.513, "b": 16.879, "c": 8.049, "beta": 126.96}, "sites": [["Ba", "8f", 0.1468, 0.2126, 0.1462], ["Ba", "8f", 0.2544, 0.4691, 0.2602], ["Pd", "4e", 0, 1.0774, 0.25], ["Bi", "4e", 0, 0.6258, 0.25]], "relaxed_in": "r²SCAN", "starting_structure": "a calculated one from the Alexandria database"}, "ground_state": {"method": "r²SCAN", "program": "our DFT code", "energy_above_hull_meV_per_atom": 81, "magnetic_order": "ferromagnetic", "kind_of_order_is_decided_in_this_method": false}, "notes_on_the_results": {"notes": ["A run for this analysis departs from the ground state's: a moment differs by 0.83 μB. So one of the two isn't converged, or they are in different states. For that reason its figures, which follow, don't count as the crystal's values.", "Bader charges, in e, as each element's mean: Ba +0.99, Pd −1.96 and Bi −1.99.", "Where an element's atoms differ, their charges by site are: Ba1 +0.87 and Ba2 +1.10.", "The atoms' regions have mean volumes, in Å³, of: Ba 41.1, Pd 53.2 and Bi 67.6.", "The remaining notes are on the crystal's structure and ground state.", "The crystal's relaxation moved far from the starting structure.", "The magnetic order is undecided, since no order with opposed spins was tried. DFT often gives a metal weak moments that the real one lacks, so this one's may not be real."]}, "run_times": {"this_property": ["Our DFT code, r²SCAN single point with Bader charges (12 atoms, 175 k-points, spin-polarised): 14 min on 16 vCPUs (Intel Xeon)."]}}